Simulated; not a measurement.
{"formula": "La3CoAl2O9", "space_group": "P-3m1", "property": "Bader charges", "method": {"name": "r²SCAN+U (U = 2.3 eV on Co), with Bader's analysis of the density", "program": "our DFT code", "known_error": "In our tests on over 100 crystals, our DFT code's and VASP's mean charges of an element differed by 0.01 e in the median, and by about 0.3 e at most, in perchlorates, where our DFT code's match a calculation with all the electrons."}, "notes": ["Sites are numbered by element in the order of the structure's list, and are given only where an element's atoms differ by 0.05 e or more.", "A Bader charge is not an oxidation state: in a salt it's usually smaller, and in an alloy it also counts how the atoms share the space.", "Our own script averages the atoms' charges, and gives any maximum of the density on a bond between two like atoms of a non-metal or metalloid to those atoms.", "The remaining notes are on the crystal's structure and ground state.", "In a compound of low-spin Fe, Co or Ni without moments, the gap in r²SCAN+U can be too wide as well as too narrow."], "values": {"mean_charges_e": {"La": 2.16, "Co": 1.53, "Al": 2.6, "O": -1.47}, "charges_of_unlike_sites_e": {"O1": -1.59, "O2": -1.41}, "mean_basin_volumes_Å3": {"La": 16.6, "Co": 6.8, "Al": 3.0, "O": 11.1}}, "structure": {"cell": {"a": 5.355, "c": 6.561}, "sites": [["La", "1a", 0, 0, 0], ["La", "2d", "1/3", "2/3", 0.3386], ["Co", "1b", 0, 0, 0.5], ["Al", "2d", "1/3", "2/3", 0.8378], ["O", "3e", 0.5, 0, 0], ["O", "6i", 0.1676, 0.8324, 0.6678]], "relaxed_in": "r²SCAN+U (U = 2.3 eV on Co)", "starting_structure": "a calculated one from the Alexandria database"}, "ground_state": {"method": "r²SCAN+U", "program": "our DFT code", "energy_above_hull_meV_per_atom": 3, "magnetic_order": "none"}, "run_times": {"this_property": ["Our DFT code, r²SCAN+U single point with Bader charges (15 atoms, 288 k-points): 28 s on 4 vCPUs (AMD EPYC)."]}}